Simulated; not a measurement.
{"formula": "Li3CuO2", "space_group": "Ibam", "property": "Bader charges", "method": {"name": "r²SCAN, with Bader's analysis of the density", "program": "our DFT code", "known_error": "In our tests on over 100 crystals, our DFT code's and VASP's mean charges of an element differed by 0.01 e in the median, and by about 0.3 e at most, in perchlorates, where our DFT code's match a calculation with all the electrons."}, "notes": ["A Bader charge is not an oxidation state: in a salt it's usually smaller, and in an alloy it also counts how the atoms share the space.", "Our own script averages the atoms' charges, and gives any maximum of the density on a bond between two like atoms of a non-metal or metalloid to those atoms.", "The remaining notes are on the crystal's structure and ground state.", "r²SCAN binds monovalent Cu in oxides too weakly against divalent Cu and the metal, by about 0.1 eV for each Cu atom in our test against measurement. So it makes Cu₂O unstable against CuO and Cu, though the real one is stable.", "r²SCAN puts Cu's and Ag's filled d levels too high, so such a compound's gap is typically 0.8 to 1.5 eV too narrow, and can close."], "structure": {"cell": {"a": 4.685, "b": 9.33, "c": 5.008}, "sites": [["Li", "4a", 0, 0, 0.25], ["Li", "8g", 0, 0.2568, 0.25], ["Cu", "4d", 0.5, 0, 0], ["O", "8j", 0.2173, 0.1384, 0]], "relaxed_in": "r²SCAN", "starting_structure": "a calculated one from the Alexandria database"}, "values": {"mean_charges_e": {"Li": 0.88, "Cu": 0.39, "O": -1.51}, "mean_basin_volumes_Å3": {"Li": 2.9, "Cu": 14.4, "O": 15.8}}, "ground_state": {"method": "r²SCAN", "program": "our DFT code", "energy_above_hull_meV_per_atom": 22, "magnetic_order": "none"}, "run_times": {"this_property": ["Our DFT code, r²SCAN single point with Bader charges (12 atoms, 320 k-points): 16 s on 4 vCPUs (Intel Xeon)."]}}